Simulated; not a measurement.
{"formula": "NaSmCoWO6", "space_group": "P2_1", "property": "refractive index and optical absorption", "method": {"name": "r²SCAN+U by independent particles, moved to HSE06's gap, without excitons, local fields, phonons or spin–orbit coupling", "program": "our DFT code", "known_error": "We have no test on magnets or with 4f electrons held in the core, and in our tests on 54 other crystals with direct gaps over 1.2 eV, it missed the refractive index measured below the gap by 3% on average."}, "notes": ["In a magnet one shift for all transitions is crude, and those within an ion's own shell, which colour many such crystals, are missing. If p, d or f levels of W form a band edge, spin–orbit coupling mixes them, which can brighten a weak or forbidden transition, though not one that parity forbids, and can shrink the spread between polarisations. The 4f electrons of Sm are held in the core, so every transition from or to them is missing, and the real crystal can absorb light below these onsets.", "Spin–orbit coupling, which is left out, may change the gap and this spectrum.", "Spin–orbit coupling, which is left out, may lower the onsets.", "The onsets share the error of HSE06's gap. In our tests on 44 magnetic insulators of 3d metals, HSE06 missed the measured gap, mostly an edge of absorption, by 0.7 eV on average, and was usually too wide.", "The remaining notes are on the crystal's structure and ground state.", "Sm is calculated as trivalent, with its 4f electrons held in the core, so their moment and levels are left out. Its PAW file is pslibrary's, regenerated with an added f projector that was set by agreement with VASP.", "In our tests on oxides, the gap in r²SCAN with a U missed measured ones by 0.5 eV on average, and was about as often too wide as too narrow.", "r²SCAN+U can choose the wrong magnetic order, or give one to a crystal that really has none."], "structure": {"cell": {"a": 5.416, "b": 5.543, "c": 7.83, "beta": 90.3}, "sites": [["Na", "2a", 0.2463, 0, 0.0007], ["Sm", "2a", 0.2626, 0.0902, 0.5002], ["Co", "2a", 0.2505, 0.5388, 0.7525], ["W", "2a", 0.2417, 0.5347, 0.2329], ["O", "2a", 0.0451, 0.2184, 0.7792], ["O", "2a", 0.0716, 0.2409, 0.2149], ["O", "2a", 0.1565, 0.5078, 0.4937], ["O", "2a", 0.33, 0.5648, 0.0107], ["O", "2a", 0.4445, 0.8079, 0.309], ["O", "2a", 0.4726, 0.8347, 0.6927]], "relaxed_in": "r²SCAN+U (U = 2.3 eV on Co and 3 eV on W)", "starting_structure": "a calculated one from the Open Quantum Materials Database"}, "values": {"refractive_index_at_long_wavelengths": 2.14, "electronic_permittivity": 4.59, "refractive_index_at_589_nm": 2.21, "refractive_index_at_589_nm_by_polarisation": {"at 11° from c": 2.17, "at 10° from a": 2.22, "along b": 2.24}, "birefringence_at_long_wavelengths": 0.056, "birefringence_at_589_nm": 0.07, "abbe_number": 21, "onset_of_direct_absorption_at_1_per_μm_eV": 3.75, "onset_above_band_gap_eV": 0.17, "onset_of_direct_absorption_at_10_per_μm_eV": 4.16, "direct_absorption_at_589_nm_per_μm": 0, "efficiency_of_an_ideal_solar_cell_0.5_μm_thick_by_direct_absorption_percent": 0.6}, "ground_state": {"method": "r²SCAN+U", "program": "our DFT code", "energy_above_hull_meV_per_atom": 0, "magnetic_order_without_4f_moments": "antiferromagnetic"}, "notes_on_the_results": {"notes": ["Every transition is moved up by 0.68 eV, which makes the least direct gap 3.59 eV, as in HSE06. That is also its band gap, to within 0.02 eV.", "The transition across r²SCAN+U's least direct gap is forbidden or nearly so: its Kane energy 2|p|²/m is under 0.01 eV. The first transition at that point whose mean Kane energy is 1 eV or more lies 1.71 eV higher.", "Some polarisation reaches 1 per μm at 3.62 eV, and at 3.87 eV all of them do, a spread of 0.24 eV.", "Up to 11 eV, the mean ε₂, smoothed, has peaks of 2.7 at 4.7 eV, 6.0 at 6.0 eV and 5.0 at 10.0 eV."]}, "run_times": {"this_property": ["Our DFT code, HSE06 single point with band energies (40 atoms, 16 k-points, bands at 1 k-point, spin-polarised): 16 min on 32 vCPUs (AMD EPYC).", "Our DFT code, r²SCAN+U single point with independent-particle optics, 2 runs (40 atoms, 96 k-points, spin-polarised): 10 min (1 k-point for the optics, 119 empty bands) and 60 min (167 empty bands) on 16 vCPUs (Intel Xeon).", "Together these used 27 vCPU-hours."]}}